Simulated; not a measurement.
{"material": "amorphous Ta₀.₈Sc₀.₂O₂.₃ on 4H-SiC", "family": "amorphous insulators on GaN and silicon carbide", "design": {"channel": "4H-SiC", "host": "Ta", "guest": "Sc", "share": 0.2, "nitrogen": 0}, "what": "one periodic stack of amorphous Ta₀.₈Sc₀.₂O₂.₃ and 4H-SiC(0001), with two interfaces", "formula": "Sc6Ta24C120H24O81Si120", "method": "Quenched from the melt with the learned potential PET-MAD, and partly relaxed in r²SCAN with the channel's inner planes held. The barriers use this stack's line-up, HSE06 edges for the channel, and dielectric-dependent PBE0 edges for the vibrating glass. The channel is two mirrored halves, whose backs are capped with hydrogen and face each other across a gap.", "check_against_measurements": {"summary": "Barriers for holes were compared with 18 photoemission values from three groups, mostly of simple oxides on GaN. A change of insulator within one group's values was 0.63 eV off, against 1.03 eV for predicting no change, but among the metal oxides alone it was hardly better than predicting no change. Barriers for electrons failed the same check (1.6 eV off, no better than no change), and oxynitrides, the interface's own dipole and the other properties are unchecked.", "properties": {"barrier for holes": {"bar": "missed, with an error in a change of 0.63 eV, where 0.5 was allowed and predicting no change gives 1.03", "least_change_taken_as_resolved": "0.65 eV"}}, "failed": {"barrier for electrons": "an error in a change of 1.63 eV, against a bar of 0.50 and 1.60 for predicting no change"}}, "known_limit": "Against 12 measured cases on GaN and SiC, ten of this method's conduction edges were within about 0.8 eV, as often high as low. MgO's was about 3 eV too low, and that of an oxide of Al and Ti 1.5 eV too high. So a change in the barrier for electrons between insulators was no better than predicting none.", "caveats": ["By our own rule, a cell is partly crystallised if its cations' strongest Bragg peak is over half a perfect crystal's. Glassy ones have 0.15 to 0.4 of it, and some lie between.", "The hybrid's gaps of these glasses can miss those of real films by about 2 eV either way. Silica's is 9.9 eV against a measured 8.9 (Afanas'ev and Stesmans, 2000), and MgO's barriers on GaN are 2.3 eV for holes and 0.1 for electrons, against a measured 1.2 and 2.8 (Supardan and colleagues, 2019)."], "quench_ps": 13.8, "partly_crystallised": false, "strongest_bragg_peak_of_the_cations": 0.278, "barriers_ev": {"electrons": 1.12, "holes": 1.461}, "r2scan_gap_at_one_k_point_ev": 1.547, "largest_force_left_ev_angstrom": 0.226, "structure_from_learned_potential": {"lattice_angstrom": [[9.228, 5.328, 0.0], [-9.228, 5.328, 0.0], [0.0, 0.0, 46.719]], "sites_fractional": [["Si", 0.9946, 0.4998, 0.5885], ["Si", 0.1646, 0.8343, 0.5883], ["Si", 0.9945, 0.9986, 0.5858], ["Si", 0.1676, 0.3313, 0.5881], ["Si", 0.3366, 0.6717, 0.5865], ["Si", 0.329, 0.166, 0.587], ["Si", 0.4989, 0.5007, 0.5791], ["Si", 0.6651, 0.839, 0.5866], ["Si", 0.4995, 0.0016, 0.5858], ["Si", 0.6695, 0.3361, 0.5866], ["Si", 0.8307, 0.6656, 0.5856], ["Si", 0.8336, 0.1672, 0.5865], ["C", 0.1654, 0.6665, 0.5749], ["C", 0.3313, 0.0011, 0.5737], ["C", 0.1638, 0.1655, 0.5731], ["C", 0.3314, 0.5007, 0.5735], ["C", 0.4998, 0.8354, 0.572], ["C", 0.4991, 0.3328, 0.5736], ["C", 0.6652, 0.6699, 0.5733], ["C", 0.8308, 0.0003, 0.5721], ["C", 0.6671, 0.1691, 0.5734], ["C", 0.8324, 0.5014, 0.5723], ["C", 0.9977, 0.8327, 0.5736], ["C", 0.002, 0.3359, 0.5747], ["Si", 0.1661, 0.6668, 0.5336], ["Si", 0.3323, 0.9996, 0.5331], ["Si", 0.1655, 0.166, 0.5328], ["Si", 0.3321, 0.5, 0.5321], ["Si", 0.5001, 0.8342, 0.5323], ["Si", 0.4999, 0.3326, 0.5321], ["Si", 0.6669, 0.6679, 0.5319], ["Si", 0.8327, 0.0004, 0.5324], ["Si", 0.6672, 0.1671, 0.5328], ["Si", 0.834, 0.5002, 0.5325], ["Si", 0.0002, 0.8332, 0.5329], ["Si", 0.0004, 0.3338, 0.5335], ["C", 0.1667, 0.5, 0.5193], ["C", 0.3333, 0.8333, 0.5193], ["C", 0.1667, 1.0, 0.5193], ["C", 0.3333, 0.3333, 0.5193], ["C", 0.5, 0.6667, 0.5193], ["C", 0.5, 0.1667, 0.5193], ["C", 0.6667, 0.5, 0.5193], ["C", 0.8333, 0.8333, 0.5193], ["C", 0.6667, 1.0, 0.5193], ["C", 0.8333, 0.3333, 0.5193], ["C", 0.0, 0.6667, 0.5193], ["C", 0.0, 0.1667, 0.5193], ["Si", 0.1667, 0.5, 0.4788], ["Si", 0.3333, 0.8333, 0.4788], ["Si", 0.1667, 1.0, 0.4788], ["Si", 0.3333, 0.3333, 0.4788], ["Si", 0.5, 0.6667, 0.4788], ["Si", 0.5, 0.1667, 0.4788], ["Si", 0.6667, 0.5, 0.4788], ["Si", 0.8333, 0.8333, 0.4788], ["Si", 0.6667, 1.0, 0.4788], ["Si", 0.8333, 0.3333, 0.4788], ["Si", 0.0, 0.6667, 0.4788], ["Si", 0.0, 0.1667, 0.4788], ["C", 0.1667, 0.6667, 0.4653], ["C", 0.3333, 0.0, 0.4653], ["C", 0.1667, 0.1667, 0.4653], ["C", 0.3333, 0.5, 0.4653], ["C", 0.5, 0.8333, 0.4653], ["C", 0.5, 0.3333, 0.4653], ["C", 0.6667, 0.6667, 0.4653], ["C", 0.8333, 0.0, 0.4653], ["C", 0.6667, 0.1667, 0.4653], ["C", 0.8333, 0.5, 0.4653], ["C", 0.0, 0.8333, 0.4653], ["C", 0.0, 0.3333, 0.4653], ["Si", 0.1667, 0.6667, 0.4249], ["Si", 0.3333, 0.0, 0.4249], ["Si", 0.1667, 0.1667, 0.4249], ["Si", 0.3333, 0.5, 0.4249], ["Si", 0.5, 0.8333, 0.4249], ["Si", 0.5, 0.3333, 0.4249], ["Si", 0.6667, 0.6667, 0.4249], ["Si", 0.8333, 0.0, 0.4249], ["Si", 0.6667, 0.1667, 0.4249], ["Si", 0.8333, 0.5, 0.4249], ["Si", 0.0, 0.8333, 0.4249], ["Si", 0.0, 0.3333, 0.4249], ["C", 1.0, 0.5, 0.4115], ["C", 0.1667, 0.8333, 0.4115], ["C", 0.0, 0.0, 0.4115], ["C", 0.1667, 0.3333, 0.4115], ["C", 0.3333, 0.6667, 0.4115], ["C", 0.3333, 0.1667, 0.4115], ["C", 0.5, 0.5, 0.4115], ["C", 0.6667, 0.8333, 0.4115], ["C", 0.5, 1.0, 0.4115], ["C", 0.6667, 0.3333, 0.4115], ["C", 0.8333, 0.6667, 0.4115], ["C", 0.8333, 0.1667, 0.4115], ["Si", 1.0, 0.5, 0.371], ["Si", 0.1667, 0.8333, 0.371], ["Si", 0.0, 0.0, 0.371], ["Si", 0.1667, 0.3333, 0.371], ["Si", 0.3333, 0.6667, 0.371], ["Si", 0.3333, 0.1667, 0.371], ["Si", 0.5, 0.5, 0.371], ["Si", 0.6667, 0.8333, 0.371], ["Si", 0.5, 1.0, 0.371], ["Si", 0.6667, 0.3333, 0.371], ["Si", 0.8333, 0.6667, 0.371], ["Si", 0.8333, 0.1667, 0.371], ["C", 0.1667, 0.6667, 0.3575], ["C", 0.3333, 0.0, 0.3575], ["C", 0.1667, 0.1667, 0.3575], ["C", 0.3333, 0.5, 0.3575], ["C", 0.5, 0.8333, 0.3575], ["C", 0.5, 0.3333, 0.3575], ["C", 0.6667, 0.6667, 0.3575], ["C", 0.8333, 0.0, 0.3575], ["C", 0.6667, 0.1667, 0.3575], ["C", 0.8333, 0.5, 0.3575], ["C", 0.0, 0.8333, 0.3575], ["C", 0.0, 0.3333, 0.3575], ["H", 0.1667, 0.6667, 0.3346], ["H", 0.3333, 0.0, 0.3346], ["H", 0.1667, 0.1667, 0.3346], ["H", 0.3333, 0.5, 0.3346], ["H", 0.5, 0.8333, 0.3346], ["H", 0.5, 0.3333, 0.3346], ["H", 0.6667, 0.6667, 0.3346], ["H", 0.8333, 0.0, 0.3346], ["H", 0.6667, 0.1667, 0.3346], ["H", 0.8333, 0.5, 0.3346], ["H", 0.0, 0.8333, 0.3346], ["H", 0.0, 0.3333, 0.3346], ["Si", 0.9966, 0.5022, 0.9976], ["Si", 0.1701, 0.8393, 0.9972], ["Si", 0.0001, 0.0022, 0.0004], ["Si", 0.1648, 0.3351, 0.001], ["Si", 0.3351, 0.6666, 0.9975], ["Si", 0.3324, 0.1698, 0.0013], ["Si", 0.4989, 0.5019, 0.0007], ["Si", 0.6654, 0.8354, 0.0001], ["Si", 0.5022, 0.0029, 0.0001], ["Si", 0.6671, 0.3391, 0.9988], ["Si", 0.8327, 0.6719, 0.0005], ["Si", 0.8347, 0.1698, 0.0009], ["C", 0.1672, 0.669, 0.0109], ["C", 0.3355, 0.0035, 0.013], ["C", 0.1656, 0.168, 0.0141], ["C", 0.3323, 0.5008, 0.0135], ["C", 0.4992, 0.8348, 0.0132], ["C", 0.5008, 0.3357, 0.0136], ["C", 0.6647, 0.6693, 0.0138], ["C", 0.8327, 0.0014, 0.0138], ["C", 0.6682, 0.1723, 0.0129], ["C", 0.8318, 0.5034, 0.0128], ["C", 0.0023, 0.8364, 0.0131], ["C", 0.999, 0.3371, 0.0136], ["Si", 0.1667, 0.6671, 0.0524], ["Si", 0.3335, 0.0, 0.0536], ["Si", 0.1663, 0.1667, 0.0542], ["Si", 0.333, 0.5005, 0.0538], ["Si", 0.4995, 0.8332, 0.0535], ["Si", 0.5006, 0.3338, 0.0539], ["Si", 0.6662, 0.6672, 0.054], ["Si", 0.8331, 1.0, 0.054], ["Si", 0.6669, 0.168, 0.0537], ["Si", 0.8331, 0.5004, 0.0534], ["Si", 0.0008, 0.8337, 0.0536], ["Si", 0.9999, 0.3345, 0.0538], ["C", 0.1667, 0.5, 0.0673], ["C", 0.3333, 0.8333, 0.0673], ["C", 0.1667, 1.0, 0.0673], ["C", 0.3333, 0.3333, 0.0673], ["C", 0.5, 0.6667, 0.0673], ["C", 0.5, 0.1667, 0.0673], ["C", 0.6667, 0.5, 0.0673], ["C", 0.8333, 0.8333, 0.0673], ["C", 0.6667, 1.0, 0.0673], ["C", 0.8333, 0.3333, 0.0673], ["C", 0.0, 0.6667, 0.0673], ["C", 0.0, 0.1667, 0.0673], ["Si", 0.1667, 0.5, 0.1078], ["Si", 0.3333, 0.8333, 0.1078], ["Si", 0.1667, 1.0, 0.1078], ["Si", 0.3333, 0.3333, 0.1078], ["Si", 0.5, 0.6667, 0.1078], ["Si", 0.5, 0.1667, 0.1078], ["Si", 0.6667, 0.5, 0.1078], ["Si", 0.8333, 0.8333, 0.1078], ["Si", 0.6667, 1.0, 0.1078], ["Si", 0.8333, 0.3333, 0.1078], ["Si", 0.0, 0.6667, 0.1078], ["Si", 0.0, 0.1667, 0.1078], ["C", 0.1667, 0.6667, 0.1213], ["C", 0.3333, 0.0, 0.1213], ["C", 0.1667, 0.1667, 0.1213], ["C", 0.3333, 0.5, 0.1213], ["C", 0.5, 0.8333, 0.1213], ["C", 0.5, 0.3333, 0.1213], ["C", 0.6667, 0.6667, 0.1213], ["C", 0.8333, 0.0, 0.1213], ["C", 0.6667, 0.1667, 0.1213], ["C", 0.8333, 0.5, 0.1213], ["C", 0.0, 0.8333, 0.1213], ["C", 0.0, 0.3333, 0.1213], ["Si", 0.1667, 0.6667, 0.1617], ["Si", 0.3333, 0.0, 0.1617], ["Si", 0.1667, 0.1667, 0.1617], ["Si", 0.3333, 0.5, 0.1617], ["Si", 0.5, 0.8333, 0.1617], ["Si", 0.5, 0.3333, 0.1617], ["Si", 0.6667, 0.6667, 0.1617], ["Si", 0.8333, 0.0, 0.1617], ["Si", 0.6667, 0.1667, 0.1617], ["Si", 0.8333, 0.5, 0.1617], ["Si", 0.0, 0.8333, 0.1617], ["Si", 0.0, 0.3333, 0.1617], ["C", 1.0, 0.5, 0.175], ["C", 0.1667, 0.8333, 0.175], ["C", 0.0, 0.0, 0.175], ["C", 0.1667, 0.3333, 0.175], ["C", 0.3333, 0.6667, 0.175], ["C", 0.3333, 0.1667, 0.175], ["C", 0.5, 0.5, 0.175], ["C", 0.6667, 0.8333, 0.175], ["C", 0.5, 1.0, 0.175], ["C", 0.6667, 0.3333, 0.175], ["C", 0.8333, 0.6667, 0.175], ["C", 0.8333, 0.1667, 0.175], ["Si", 1.0, 0.5, 0.2156], ["Si", 0.1667, 0.8333, 0.2156], ["Si", 0.0, 0.0, 0.2156], ["Si", 0.1667, 0.3333, 0.2156], ["Si", 0.3333, 0.6667, 0.2156], ["Si", 0.3333, 0.1667, 0.2156], ["Si", 0.5, 0.5, 0.2156], ["Si", 0.6667, 0.8333, 0.2156], ["Si", 0.5, 1.0, 0.2156], ["Si", 0.6667, 0.3333, 0.2156], ["Si", 0.8333, 0.6667, 0.2156], ["Si", 0.8333, 0.1667, 0.2156], ["C", 0.1667, 0.6667, 0.2291], ["C", 0.3333, 0.0, 0.2291], ["C", 0.1667, 0.1667, 0.2291], ["C", 0.3333, 0.5, 0.2291], ["C", 0.5, 0.8333, 0.2291], ["C", 0.5, 0.3333, 0.2291], ["C", 0.6667, 0.6667, 0.2291], ["C", 0.8333, 0.0, 0.2291], ["C", 0.6667, 0.1667, 0.2291], ["C", 0.8333, 0.5, 0.2291], ["C", 0.0, 0.8333, 0.2291], ["C", 0.0, 0.3333, 0.2291], ["H", 0.1667, 0.6667, 0.252], ["H", 0.3333, 0.0, 0.252], ["H", 0.1667, 0.1667, 0.252], ["H", 0.3333, 0.5, 0.252], ["H", 0.5, 0.8333, 0.252], ["H", 0.5, 0.3333, 0.252], ["H", 0.6667, 0.6667, 0.252], ["H", 0.8333, 0.0, 0.252], ["H", 0.6667, 0.1667, 0.252], ["H", 0.8333, 0.5, 0.252], ["H", 0.0, 0.8333, 0.252], ["H", 0.0, 0.3333, 0.252], ["O", 0.6659, 0.4552, 0.673], ["O", 0.8349, 0.1641, 0.9654], ["Ta", 0.2784, 0.0151, 0.7316], ["O", 0.9426, 0.3665, 0.853], ["Ta", 0.8628, 0.0341, 0.6482], ["O", 0.6863, 0.0248, 0.7193], ["Ta", 0.2922, 0.292, 0.7691], ["O", 0.9968, 0.0066, 0.9652], ["O", 0.4631, 0.3334, 0.8576], ["Sc", 0.8466, 0.3943, 0.9296], ["Ta", 0.4405, 0.7825, 0.8771], ["Ta", 0.4856, 0.8428, 0.6464], ["O", 0.7692, 0.5145, 0.8427], ["O", 0.6727, 0.996, 0.6647], ["O", 0.3161, 0.8493, 0.8763], ["O", 0.3285, 0.8377, 0.6658], ["O", 0.1991, 0.9864, 0.8864], ["Sc", 0.465, 0.0129, 0.7892], ["O", 0.1226, 0.6681, 0.8453], ["O", 0.4081, 0.1685, 0.9153], ["O", 0.1442, 0.1635, 0.9174], ["O", 0.7881, 0.5035, 0.9022], ["O", 0.375, 0.3216, 0.6768], ["O", 0.657, 0.3447, 0.9624], ["Ta", 0.5384, 0.3278, 0.7049], ["O", 0.3647, 0.6853, 0.621], ["O", 0.8437, 0.1294, 0.7674], ["O", 0.3535, 0.146, 0.7853], ["O", 0.977, 0.9963, 0.6207], ["O", 0.1373, 0.4467, 0.806], ["O", 0.343, 0.9811, 0.8277], ["O", 0.1572, 0.8361, 0.6228], ["O", 0.3621, 0.2451, 0.7347], ["O", 0.6325, 0.4863, 0.7339], ["Sc", 0.4657, 0.6274, 0.9329], ["O", 0.618, 0.9089, 0.8563], ["O", 0.9528, 0.7805, 0.8642], ["Sc", 0.4427, 0.5023, 0.8401], ["O", 0.5064, 0.732, 0.678], ["O", 0.164, 0.0229, 0.6642], ["O", 0.9907, 0.8426, 0.9202], ["O", 0.8384, 0.0127, 0.9239], ["O", 0.6085, 0.1791, 0.7648], ["O", 0.8397, 0.1572, 0.6211], ["Ta", 0.6329, 0.625, 0.7599], ["O", 0.4993, 0.9901, 0.6203], ["O", 0.6781, 0.3532, 0.621], ["Ta", 0.9921, 0.9457, 0.7869], ["O", 0.2101, 0.1105, 0.8441], ["O", 0.3552, 0.6591, 0.9636], ["O", 0.6663, 0.8496, 0.6216], ["O", 0.695, 0.2934, 0.7095], ["O", 0.5941, 0.6508, 0.8015], ["O", 0.8302, 0.8913, 0.6801], ["O", 0.8423, 0.941, 0.813], ["O", 0.8255, 0.6884, 0.966], ["O", 0.4982, 0.4936, 0.9656], ["Ta", 0.1527, 0.841, 0.6654], ["O", 0.1635, 0.8641, 0.7063], ["O", 0.185, 0.8671, 0.9633], ["Ta", 0.0084, 0.3076, 0.775], ["O", 0.3749, 0.3557, 0.8084], ["O", 0.9752, 0.6636, 0.6672], ["Ta", 0.7778, 0.6355, 0.8761], ["O", 0.5242, 0.0109, 0.9653], ["Ta", 0.2266, 0.2155, 0.652], ["Ta", 0.8362, 0.8267, 0.9384], ["O", 0.3765, 0.6589, 0.8414], ["Sc", 0.1952, 0.9948, 0.9307], ["Ta", 0.3895, 0.1923, 0.8261], ["O", 0.991, 0.33, 0.9167], ["O", 0.4291, 0.4894, 0.7624], ["Ta", 0.016, 0.2011, 0.9374], ["O", 0.5431, 0.8596, 0.9147], ["O", 0.1614, 0.342, 0.7501], ["Ta", 0.6484, 0.8317, 0.8218], ["O", 0.9702, 0.4876, 0.9636], ["O", 0.6223, 0.7488, 0.7333], ["O", 0.3314, 0.183, 0.9659], ["O", 0.0903, 0.168, 0.7899], ["O", 0.6958, 0.7002, 0.9119], ["O", 0.3523, 0.6112, 0.8983], ["O", 0.6932, 0.1823, 0.9176], ["Ta", 0.7462, 0.2026, 0.7395], ["O", 0.8717, 0.3773, 0.797], ["O", 0.6353, 0.6653, 0.8562], ["Ta", 0.8133, 0.5166, 0.6456], ["Ta", 0.6663, 0.8641, 0.6997], ["O", 0.8084, 0.6527, 0.6207], ["Ta", 0.482, 0.321, 0.9404], ["Ta", 0.7877, 0.3587, 0.8313], ["O", 0.5931, 0.2095, 0.8249], ["Ta", 0.1489, 0.5002, 0.8436], ["O", 0.3482, 0.9241, 0.7538], ["O", 0.1953, 0.3323, 0.6223], ["O", 0.9646, 0.497, 0.6229], ["O", 0.0304, 0.1764, 0.6656], ["O", 0.6709, 0.8393, 0.9645], ["O", 0.3294, 0.1802, 0.6215], ["Sc", 0.2803, 0.2282, 0.8829], ["O", 0.0712, 0.8765, 0.8119], ["O", 0.8361, 0.7714, 0.7689], ["O", 0.1486, 0.322, 0.9663], ["O", 0.9345, 0.3704, 0.744], ["Ta", 0.6608, 0.0231, 0.9371], ["O", 0.2322, 0.3907, 0.8593], ["O", 0.4271, 0.1184, 0.702], ["Ta", 0.1684, 0.876, 0.8527], ["O", 0.1144, 0.0021, 0.7523], ["O", 0.4348, 0.4225, 0.9146], ["O", 0.5647, 0.9013, 0.7972]]}, "structure_after_r2scan": {"lattice_angstrom": [[9.228, 5.328, 0.0], [-9.228, 5.328, 0.0], [0.0, 0.0, 46.719]], "sites_fractional": [["Si", 0.9964, 0.4983, 0.5877], ["Si", 0.1655, 0.8338, 0.5885], ["Si", 0.9955, 0.9987, 0.5857], ["Si", 0.1651, 0.33, 0.5874], ["Si", 0.3375, 0.6702, 0.5869], ["Si", 0.3285, 0.1655, 0.5872], ["Si", 0.4982, 0.499, 0.5797], ["Si", 0.6649, 0.8374, 0.5867], ["Si", 0.4995, 0.9999, 0.5868], ["Si", 0.6686, 0.3349, 0.5867], ["Si", 0.8309, 0.6641, 0.5862], ["Si", 0.8321, 0.1656, 0.5865], ["C", 0.1664, 0.6659, 0.575], ["C", 0.3321, 0.0004, 0.5741], ["C", 0.1637, 0.1648, 0.5727], ["C", 0.3313, 0.4996, 0.5733], ["C", 0.4997, 0.8344, 0.5722], ["C", 0.4991, 0.332, 0.5734], ["C", 0.6654, 0.6682, 0.5737], ["C", 0.8309, 0.9994, 0.5721], ["C", 0.6658, 0.1676, 0.5735], ["C", 0.8331, 0.5006, 0.5724], ["C", 0.9978, 0.8317, 0.5738], ["C", 1.0, 0.3341, 0.574], ["Si", 0.1666, 0.6668, 0.5336], ["Si", 0.3325, 0.9995, 0.5334], ["Si", 0.1655, 0.1657, 0.5328], ["Si", 0.3323, 0.4999, 0.5321], ["Si", 0.5001, 0.8341, 0.5326], ["Si", 0.4998, 0.3324, 0.5322], ["Si", 0.6669, 0.6676, 0.5321], ["Si", 0.8326, 0.0002, 0.5325], ["Si", 0.6668, 0.1668, 0.533], ["Si", 0.834, 0.5001, 0.5326], ["Si", 0.0001, 0.8328, 0.5331], ["Si", 0.9998, 0.3332, 0.5333], ["C", 0.1667, 0.5, 0.5193], ["C", 0.3333, 0.8333, 0.5193], ["C", 0.1667, 1.0, 0.5193], ["C", 0.3333, 0.3333, 0.5193], ["C", 0.5, 0.6667, 0.5193], ["C", 0.5, 0.1667, 0.5193], ["C", 0.6667, 0.5, 0.5193], ["C", 0.8333, 0.8333, 0.5193], ["C", 0.6667, 1.0, 0.5193], ["C", 0.8333, 0.3333, 0.5193], ["C", 0.0, 0.6667, 0.5193], ["C", 0.0, 0.1667, 0.5193], ["Si", 0.1667, 0.5, 0.4788], ["Si", 0.3333, 0.8333, 0.4788], ["Si", 0.1667, 1.0, 0.4788], ["Si", 0.3333, 0.3333, 0.4788], ["Si", 0.5, 0.6667, 0.4788], ["Si", 0.5, 0.1667, 0.4788], ["Si", 0.6667, 0.5, 0.4788], ["Si", 0.8333, 0.8333, 0.4788], ["Si", 0.6667, 1.0, 0.4788], ["Si", 0.8333, 0.3333, 0.4788], ["Si", 0.0, 0.6667, 0.4788], ["Si", 0.0, 0.1667, 0.4788], ["C", 0.1667, 0.6667, 0.4653], ["C", 0.3333, 0.0, 0.4653], ["C", 0.1667, 0.1667, 0.4653], ["C", 0.3333, 0.5, 0.4653], ["C", 0.5, 0.8333, 0.4653], ["C", 0.5, 0.3333, 0.4653], ["C", 0.6667, 0.6667, 0.4653], ["C", 0.8333, 0.0, 0.4653], ["C", 0.6667, 0.1667, 0.4653], ["C", 0.8333, 0.5, 0.4653], ["C", 0.0, 0.8333, 0.4653], ["C", 0.0, 0.3333, 0.4653], ["Si", 0.1667, 0.6667, 0.4249], ["Si", 0.3333, 0.0, 0.4249], ["Si", 0.1667, 0.1667, 0.4249], ["Si", 0.3333, 0.5, 0.4249], ["Si", 0.5, 0.8333, 0.4249], ["Si", 0.5, 0.3333, 0.4249], ["Si", 0.6667, 0.6667, 0.4249], ["Si", 0.8333, 0.0, 0.4249], ["Si", 0.6667, 0.1667, 0.4249], ["Si", 0.8333, 0.5, 0.4249], ["Si", 0.0, 0.8333, 0.4249], ["Si", 0.0, 0.3333, 0.4249], ["C", 1.0, 0.5, 0.4115], ["C", 0.1667, 0.8333, 0.4115], ["C", 0.0, 0.0, 0.4115], ["C", 0.1667, 0.3333, 0.4115], ["C", 0.3333, 0.6667, 0.4115], ["C", 0.3333, 0.1667, 0.4115], ["C", 0.5, 0.5, 0.4115], ["C", 0.6667, 0.8333, 0.4115], ["C", 0.5, 1.0, 0.4115], ["C", 0.6667, 0.3333, 0.4115], ["C", 0.8333, 0.6667, 0.4115], ["C", 0.8333, 0.1667, 0.4115], ["Si", 1.0, 0.5, 0.371], ["Si", 0.1667, 0.8333, 0.371], ["Si", 0.0, 0.0, 0.371], ["Si", 0.1667, 0.3333, 0.371], ["Si", 0.3333, 0.6667, 0.371], ["Si", 0.3333, 0.1667, 0.371], ["Si", 0.5, 0.5, 0.371], ["Si", 0.6667, 0.8333, 0.371], ["Si", 0.5, 1.0, 0.371], ["Si", 0.6667, 0.3333, 0.371], ["Si", 0.8333, 0.6667, 0.371], ["Si", 0.8333, 0.1667, 0.371], ["C", 0.1667, 0.6667, 0.3575], ["C", 0.3333, 0.0, 0.3575], ["C", 0.1667, 0.1667, 0.3575], ["C", 0.3333, 0.5, 0.3575], ["C", 0.5, 0.8333, 0.3575], ["C", 0.5, 0.3333, 0.3575], ["C", 0.6667, 0.6667, 0.3575], ["C", 0.8333, 0.0, 0.3575], ["C", 0.6667, 0.1667, 0.3575], ["C", 0.8333, 0.5, 0.3575], ["C", 0.0, 0.8333, 0.3575], ["C", 0.0, 0.3333, 0.3575], ["H", 0.1667, 0.6667, 0.3346], ["H", 0.3333, 0.0, 0.3346], ["H", 0.1667, 0.1667, 0.3346], ["H", 0.3333, 0.5, 0.3346], ["H", 0.5, 0.8333, 0.3346], ["H", 0.5, 0.3333, 0.3346], ["H", 0.6667, 0.6667, 0.3346], ["H", 0.8333, 0.0, 0.3346], ["H", 0.6667, 0.1667, 0.3346], ["H", 0.8333, 0.5, 0.3346], ["H", 0.0, 0.8333, 0.3346], ["H", 0.0, 0.3333, 0.3346], ["Si", 0.9974, 0.4985, 0.998], ["Si", 0.1698, 0.8354, 0.9984], ["Si", 0.0003, 0.0001, 0.001], ["Si", 0.1654, 0.331, 0.0006], ["Si", 0.3324, 0.6638, 0.9986], ["Si", 0.3322, 0.1662, 0.0022], ["Si", 0.4989, 0.5013, 0.0012], ["Si", 0.6685, 0.833, 0.0006], ["Si", 0.5023, 0.9987, 0.0], ["Si", 0.668, 0.3363, 0.9995], ["Si", 0.8336, 0.6687, 0.0005], ["Si", 0.8346, 0.1659, 0.0006], ["C", 0.166, 0.6658, 0.0117], ["C", 0.3365, 0.0008, 0.0133], ["C", 0.1664, 0.1658, 0.0144], ["C", 0.3314, 0.4984, 0.0136], ["C", 0.4997, 0.8314, 0.013], ["C", 0.501, 0.3342, 0.0136], ["C", 0.6661, 0.6665, 0.014], ["C", 0.8334, 0.9999, 0.0142], ["C", 0.6681, 0.1689, 0.0127], ["C", 0.8329, 0.501, 0.0129], ["C", 0.002, 0.8339, 0.0133], ["C", 0.9998, 0.3334, 0.0131], ["Si", 0.1663, 0.6663, 0.0528], ["Si", 0.3339, 0.9997, 0.0538], ["Si", 0.1663, 0.1664, 0.0543], ["Si", 0.3326, 0.4997, 0.0538], ["Si", 0.4996, 0.8326, 0.0536], ["Si", 0.5006, 0.3336, 0.0541], ["Si", 0.6664, 0.6668, 0.0541], ["Si", 0.8332, 0.9999, 0.0541], ["Si", 0.667, 0.1674, 0.0536], ["Si", 0.8333, 0.5, 0.0535], ["Si", 0.0006, 0.8332, 0.0536], ["Si", 0.0, 0.3336, 0.0536], ["C", 0.1667, 0.5, 0.0673], ["C", 0.3333, 0.8333, 0.0673], ["C", 0.1667, 1.0, 0.0673], ["C", 0.3333, 0.3333, 0.0673], ["C", 0.5, 0.6667, 0.0673], ["C", 0.5, 0.1667, 0.0673], ["C", 0.6667, 0.5, 0.0673], ["C", 0.8333, 0.8333, 0.0673], ["C", 0.6667, 1.0, 0.0673], ["C", 0.8333, 0.3333, 0.0673], ["C", 0.0, 0.6667, 0.0673], ["C", 0.0, 0.1667, 0.0673], ["Si", 0.1667, 0.5, 0.1078], ["Si", 0.3333, 0.8333, 0.1078], ["Si", 0.1667, 1.0, 0.1078], ["Si", 0.3333, 0.3333, 0.1078], ["Si", 0.5, 0.6667, 0.1078], ["Si", 0.5, 0.1667, 0.1078], ["Si", 0.6667, 0.5, 0.1078], ["Si", 0.8333, 0.8333, 0.1078], ["Si", 0.6667, 1.0, 0.1078], ["Si", 0.8333, 0.3333, 0.1078], ["Si", 0.0, 0.6667, 0.1078], ["Si", 0.0, 0.1667, 0.1078], ["C", 0.1667, 0.6667, 0.1213], ["C", 0.3333, 0.0, 0.1213], ["C", 0.1667, 0.1667, 0.1213], ["C", 0.3333, 0.5, 0.1213], ["C", 0.5, 0.8333, 0.1213], ["C", 0.5, 0.3333, 0.1213], ["C", 0.6667, 0.6667, 0.1213], ["C", 0.8333, 0.0, 0.1213], ["C", 0.6667, 0.1667, 0.1213], ["C", 0.8333, 0.5, 0.1213], ["C", 0.0, 0.8333, 0.1213], ["C", 0.0, 0.3333, 0.1213], ["Si", 0.1667, 0.6667, 0.1617], ["Si", 0.3333, 0.0, 0.1617], ["Si", 0.1667, 0.1667, 0.1617], ["Si", 0.3333, 0.5, 0.1617], ["Si", 0.5, 0.8333, 0.1617], ["Si", 0.5, 0.3333, 0.1617], ["Si", 0.6667, 0.6667, 0.1617], ["Si", 0.8333, 0.0, 0.1617], ["Si", 0.6667, 0.1667, 0.1617], ["Si", 0.8333, 0.5, 0.1617], ["Si", 0.0, 0.8333, 0.1617], ["Si", 0.0, 0.3333, 0.1617], ["C", 1.0, 0.5, 0.175], ["C", 0.1667, 0.8333, 0.175], ["C", 0.0, 0.0, 0.175], ["C", 0.1667, 0.3333, 0.175], ["C", 0.3333, 0.6667, 0.175], ["C", 0.3333, 0.1667, 0.175], ["C", 0.5, 0.5, 0.175], ["C", 0.6667, 0.8333, 0.175], ["C", 0.5, 1.0, 0.175], ["C", 0.6667, 0.3333, 0.175], ["C", 0.8333, 0.6667, 0.175], ["C", 0.8333, 0.1667, 0.175], ["Si", 1.0, 0.5, 0.2156], ["Si", 0.1667, 0.8333, 0.2156], ["Si", 0.0, 0.0, 0.2156], ["Si", 0.1667, 0.3333, 0.2156], ["Si", 0.3333, 0.6667, 0.2156], ["Si", 0.3333, 0.1667, 0.2156], ["Si", 0.5, 0.5, 0.2156], ["Si", 0.6667, 0.8333, 0.2156], ["Si", 0.5, 1.0, 0.2156], ["Si", 0.6667, 0.3333, 0.2156], ["Si", 0.8333, 0.6667, 0.2156], ["Si", 0.8333, 0.1667, 0.2156], ["C", 0.1667, 0.6667, 0.2291], ["C", 0.3333, 0.0, 0.2291], ["C", 0.1667, 0.1667, 0.2291], ["C", 0.3333, 0.5, 0.2291], ["C", 0.5, 0.8333, 0.2291], ["C", 0.5, 0.3333, 0.2291], ["C", 0.6667, 0.6667, 0.2291], ["C", 0.8333, 0.0, 0.2291], ["C", 0.6667, 0.1667, 0.2291], ["C", 0.8333, 0.5, 0.2291], ["C", 0.0, 0.8333, 0.2291], ["C", 0.0, 0.3333, 0.2291], ["H", 0.1667, 0.6667, 0.252], ["H", 0.3333, 0.0, 0.252], ["H", 0.1667, 0.1667, 0.252], ["H", 0.3333, 0.5, 0.252], ["H", 0.5, 0.8333, 0.252], ["H", 0.5, 0.3333, 0.252], ["H", 0.6667, 0.6667, 0.252], ["H", 0.8333, 0.0, 0.252], ["H", 0.6667, 0.1667, 0.252], ["H", 0.8333, 0.5, 0.252], ["H", 0.0, 0.8333, 0.252], ["H", 0.0, 0.3333, 0.252], ["O", 0.7007, 0.4213, 0.6772], ["O", 0.832, 0.1557, 0.9649], ["Ta", 0.3299, 0.0175, 0.7291], ["O", 0.0171, 0.3841, 0.863], ["Ta", 0.8558, 0.0271, 0.6476], ["O", 0.7403, 0.9924, 0.7228], ["Ta", 0.3583, 0.273, 0.7718], ["O", 0.9985, 0.0076, 0.966], ["O", 0.5225, 0.3418, 0.8601], ["Sc", 0.8564, 0.3686, 0.931], ["Ta", 0.495, 0.7958, 0.876], ["Ta", 0.4859, 0.8361, 0.6475], ["O", 0.8353, 0.5054, 0.8393], ["O", 0.6739, 0.9846, 0.6673], ["O", 0.4295, 0.917, 0.8714], ["O", 0.3307, 0.8371, 0.6658], ["O", 0.2253, 0.9051, 0.894], ["Sc", 0.4933, 0.9803, 0.7883], ["O", 0.2, 0.684, 0.849], ["O", 0.4289, 0.1785, 0.9161], ["O", 0.1621, 0.1534, 0.915], ["O", 0.8287, 0.4765, 0.898], ["O", 0.3445, 0.3323, 0.674], ["O", 0.6578, 0.3404, 0.9628], ["Ta", 0.6289, 0.3096, 0.7114], ["O", 0.3664, 0.6811, 0.6214], ["O", 0.9339, 0.1006, 0.7693], ["O", 0.4554, 0.1589, 0.7886], ["O", 0.981, 0.9994, 0.6205], ["O", 0.1936, 0.4517, 0.8137], ["O", 0.382, 0.9684, 0.8244], ["O", 0.1586, 0.8334, 0.623], ["O", 0.4447, 0.2405, 0.7365], ["O", 0.7242, 0.4743, 0.7391], ["Sc", 0.4137, 0.598, 0.932], ["O", 0.6854, 0.8983, 0.8603], ["O", 0.0017, 0.7681, 0.864], ["Sc", 0.4965, 0.494, 0.8385], ["O", 0.5043, 0.7215, 0.6784], ["O", 0.1632, 0.0199, 0.6648], ["O", 0.0056, 0.8575, 0.9223], ["O", 0.8424, 0.9982, 0.9235], ["O", 0.6788, 0.1399, 0.7706], ["O", 0.834, 0.1542, 0.6211], ["Ta", 0.7018, 0.6167, 0.7593], ["O", 0.5026, 0.9865, 0.6212], ["O", 0.6797, 0.3536, 0.6212], ["Ta", 0.0381, 0.9537, 0.7884], ["O", 0.2863, 0.0955, 0.8538], ["O", 0.3404, 0.6536, 0.9641], ["O", 0.6666, 0.8471, 0.6217], ["O", 0.7685, 0.2609, 0.7158], ["O", 0.658, 0.6497, 0.7994], ["O", 0.8286, 0.863, 0.6742], ["O", 0.8896, 0.9317, 0.8155], ["O", 0.8268, 0.6792, 0.9658], ["O", 0.4941, 0.4942, 0.9658], ["Ta", 0.155, 0.843, 0.6654], ["O", 0.1838, 0.8732, 0.7067], ["O", 0.1877, 0.8576, 0.9645], ["Ta", 0.0832, 0.3009, 0.7844], ["O", 0.4234, 0.3326, 0.8115], ["O", 0.9777, 0.6638, 0.6677], ["Ta", 0.8259, 0.6194, 0.874], ["O", 0.5244, 0.0002, 0.965], ["Ta", 0.2121, 0.2127, 0.6507], ["Ta", 0.8336, 0.8088, 0.9367], ["O", 0.4515, 0.665, 0.8421], ["Sc", 0.2143, 0.9828, 0.9315], ["Ta", 0.4596, 0.1819, 0.8306], ["O", 0.9994, 0.3082, 0.9185], ["O", 0.5061, 0.465, 0.7639], ["Ta", 0.0294, 0.1758, 0.937], ["O", 0.5514, 0.8214, 0.917], ["O", 0.2368, 0.3498, 0.7588], ["Ta", 0.6947, 0.8161, 0.8236], ["O", 0.9742, 0.4815, 0.9639], ["O", 0.6645, 0.7049, 0.7282], ["O", 0.3335, 0.1761, 0.9664], ["O", 0.1563, 0.1686, 0.7984], ["O", 0.7344, 0.6755, 0.9076], ["O", 0.33, 0.6102, 0.8921], ["O", 0.6953, 0.1568, 0.917], ["Ta", 0.8199, 0.164, 0.747], ["O", 0.9136, 0.3039, 0.8089], ["O", 0.6933, 0.6537, 0.8524], ["Ta", 0.8278, 0.511, 0.6449], ["Ta", 0.6798, 0.8332, 0.6985], ["O", 0.8119, 0.6473, 0.6216], ["Ta", 0.4846, 0.3217, 0.9433], ["Ta", 0.8451, 0.339, 0.8413], ["O", 0.646, 0.1952, 0.8389], ["Ta", 0.2144, 0.5108, 0.8528], ["O", 0.3904, 0.9171, 0.7507], ["O", 0.1803, 0.3308, 0.6216], ["O", 0.9714, 0.4932, 0.6228], ["O", 0.0142, 0.166, 0.6668], ["O", 0.6822, 0.8386, 0.9652], ["O", 0.3271, 0.1807, 0.6213], ["Sc", 0.3342, 0.2549, 0.8848], ["O", 0.1175, 0.8857, 0.8132], ["O", 0.8998, 0.7826, 0.7668], ["O", 0.1565, 0.3128, 0.9656], ["O", 0.9885, 0.3489, 0.7549], ["Ta", 0.6648, 0.0049, 0.9385], ["O", 0.2987, 0.3907, 0.861], ["O", 0.4839, 0.1123, 0.7004], ["Ta", 0.2203, 0.8735, 0.8555], ["O", 0.2043, 0.0498, 0.7564], ["O", 0.4362, 0.4235, 0.9158], ["O", 0.6049, 0.8833, 0.8]]}, "definitions": "The barrier for holes is the channel's valence edge less the insulator's, and that for electrons is the insulator's conduction edge less the channel's. By our own rule, the glass's valence edge passes over one filled level for every 20 anions, which in oxides usually puts it 0.2 to 0.7 eV under the highest, and with nitrogen can put it further. Its conduction edge passes over up to as many empty levels that are spread over fewer than ten atoms.", "run_times": ["r²SCAN and HSE06 on the channel's crystal (8 atoms): 8 s on 16 vCPUs (Intel Xeon).", "melt, quench and vibrations of the glass with PET-MAD, 6 runs (99 atoms): 1,970 to 3,091 s each on 4 vCPUs (AMD EPYC).", "r²SCAN relaxation of the glass in the DFT code, 6 runs (99 atoms): 125 to 1,124 s each on 16 vCPUs (AMD EPYC, Intel Xeon).", "levels of the glass in the DFT code, once with HSE06 and twice with dielectric-dependent PBE0, 6 runs (99 atoms): 198 to 1,037 s each on 16 vCPUs (AMD EPYC, Intel Xeon).", "melt and quench of the insulator on the channel with PET-MAD, 10 runs (279 atoms): 1,355 to 2,240 s each on 16 vCPUs (AMD EPYC).", "r²SCAN relaxation of the stack in the DFT code, 10 runs (375 atoms): 198 to 651 s each on 16 vCPUs (AMD EPYC, Intel Xeon)."]}